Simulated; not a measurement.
{"formula": "Ca2CdSnBr8", "space_group": "P2/m", "property": "effective masses", "method": {"name": "r²SCAN+rVV10 without spin–orbit coupling or phonons, as the bare bands' conductivity masses, averaged over each edge's carriers at 300 K", "program": "The DFT code and BoltzTraP2 26.3.1", "known_error": "In our tests against HSE06 with spin–orbit coupling, r²SCAN's mean masses were 8% off for the electrons of 12 semiconductors and 13% off for the holes of nine, which were mostly too light."}, "notes": ["A carrier's mass is the harmonic mean over directions.", "The distance to the next band is the least at one k-point, among the states within 0.1 eV of the edge.", "Coordinates of k are in the reciprocal axes of the conventional cell.", "The remaining notes are on the crystal's structure and ground state.", "The gap of a halide in r²SCAN+rVV10 is typically 25 to 35% too narrow, by our tests."], "structure": {"cell": {"a": 6.476, "b": 8.583, "c": 6.865, "beta": 90.07}, "sites": [["Ca", "2i", 0, 0.2436, 0], ["Cd", "1g", 0.5, 0, 0.5], ["Sn", "1h", 0.5, 0.5, 0.5], ["Br", "2m", 0.2523, 0, 0.8386], ["Br", "2n", 0.2412, 0.5, 0.854], ["Br", "4o", 0.2557, 0.2342, 0.3474]], "relaxed_in": "r²SCAN+rVV10", "starting_structure": "a calculated one from the Alexandria database"}, "values": {"electron_mass_mₑ": 1.4, "electron_masses_by_direction_mₑ": {"at 14° from [10−1]": 0.79, "along b": 1.4, "at 17° from [101]": 4.4}, "electron_density_of_states_mass_mₑ": 2.0, "effective_density_of_conduction_states_at_300_K_per_cm3": 7.3e+19, "conduction_bottom_at": "zone-boundary point k = (0.5, 0, −0.5)", "distance_to_the_next_conduction_band_eV": 0.26, "hole_mass_mₑ": 0.99, "hole_masses_by_direction_mₑ": {"at 8° from [10−1]": 0.6, "along b": 0.9, "at 11° from [101]": 4.0}, "hole_density_of_states_mass_mₑ": 1.2, "effective_density_of_valence_states_at_300_K_per_cm3": 3.3e+19, "valence_top_at": "zone-boundary point k = (0.5, 0.5, 0)", "distance_to_the_next_valence_band_eV": 1.08}, "ground_state": {"method": "r²SCAN+rVV10", "program": "dft", "energy_above_hull_meV_per_atom": 37, "magnetic_order": "none"}, "run_times": {"this_property": ["r²SCAN+rVV10 single point with band energies, 5 runs (12 atoms, 36 k-points): from 5 s (bands at 48 k-points) to 51 s (bands at 285 k-points) on 16 vCPUs, summing to 89 s.", "r²SCAN+rVV10 single point with band energies (12 atoms, 36 k-points, bands at 1 k-point): 8 s on 4 vCPUs (AMD EPYC).", "BoltzTraP2, band interpolation and Boltzmann transport (12 atoms, 3 bands, 555 irreducible k-points): 3 s on 4 vCPUs (AMD EPYC).", "Together these used 24 vCPU-minutes."]}}